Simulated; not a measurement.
{"formula": "TiTa4W5", "space_group": "P4/mmm", "property": "orbital make-up of the electronic states", "method": {"name": "r²SCAN, with Löwdin's projections of the states", "program": "our DFT code", "known_error": "In our tests on 61 crystals, our DFT code and VASP agreed within 0.05 eV on a centre and 1 point on a share nine times in ten, but another choice of orbitals often changes a share by 10 to 60% of itself, and typically moves a centre by 0.1 eV, or by 0.3 for an early metal's d and 0.7 for a metal's p."}, "notes": ["Our DFT code projects the states on free atoms' orbitals, made orthogonal by Löwdin's method, and our own script averages over energy, so counts and shares are approximate.", "A shell's centre is the mean energy of the middle 80% of its filled states, over all its element's atoms, and its marks are the means around their 10% and 90% points. Its count includes its share of the bonds, so a formally empty shell has one too.", "Energies are from the Fermi level, and states are counted down to −17 eV. A shell may have gaps between its marks, so its centre is a mean and needn't be a level. Weight in a distant band can pull a mark far out, and the centre too.", "Densities of states are of both spins, and are converged to about 5%, except beside narrow peaks and in dips. Those at the Fermi level are averaged over about 0.1 eV, so beside a steep edge they take in its tail.", "The rest of the states lies in shells that aren't named, such as most elements' outer s, or in no orbital, as between the atoms. Most metals' empty p shells aren't projected on, so their neighbours' counts and shares take in part of that weight.", "These states are calculated without spin–orbit coupling, which would split Ta 5d and W 5d."], "structure": {"cell": {"a": 3.218, "c": 16.069}, "sites": [["Ti", "1a", 0, 0, 0], ["Ta", "2g", 0, 0, 0.1975], ["Ta", "2g", 0, 0, 0.3993], ["W", "1d", 0.5, 0.5, 0.5], ["W", "2h", 0.5, 0.5, 0.0978], ["W", "2h", 0.5, 0.5, 0.2983]], "relaxed_in": "r²SCAN", "starting_structure": "a calculated one from the Alexandria database"}, "values": {"filled_shells": {"Ti 3d": {"electrons_per_atom": 2.9, "centre_eV": -1.32, "lower_mark_eV": -3.5, "upper_mark_eV": -0.2}, "Ta 5d": {"electrons_per_atom": 4.0, "centre_eV": -2.15, "lower_mark_eV": -4.3, "upper_mark_eV": -0.5}, "W 5d": {"electrons_per_atom": 5.0, "centre_eV": -1.96, "lower_mark_eV": -4.1, "upper_mark_eV": -0.4}}, "states_at_the_fermi_level_per_eV_per_atom": 0.94, "mean_states_per_eV_per_atom_in_ranges_from_the_fermi_level": {"−1.5 to 0 eV": 1.32, "−0.3 to 0 eV": 1.12, "0 to 0.3 eV": 0.74, "0 to 1.5 eV": 0.44}, "shares_at_the_fermi_level_percent": {"W 5d": 50, "Ta 5d": 23, "Ti 3d": 12, "the rest": 15}, "states_at_the_fermi_level_per_eV_per_atom_of_its_element": {"Ti 3d": 1.15, "Ta 5d": 0.55, "W 5d": 0.94}}, "ground_state": {"method": "r²SCAN", "program": "our DFT code", "energy_above_hull_meV_per_atom": 55, "magnetic_order": "none"}, "notes_on_the_results": {"notes": ["Within 1.5 eV of the Fermi level the density of states, per eV and atom and averaged over about 0.1 eV, is highest (1.69) at −0.70 eV. It stays above half of that from −2.28 to +0.08 eV, which reaches beyond those 1.5 eV. Within 1.5 eV of the Fermi level it is lowest (0.24) at the upper end of that range."]}, "run_times": {"this_property": ["Our DFT code, r²SCAN single point with density of states (10 atoms, 363 k-points, 1,600-point k-mesh for the density of states): 15 s on 16 vCPUs (AMD EPYC)."]}}